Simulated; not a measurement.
{"formula": "C8H8EuNO9", "space_group": "P-1", "property": "band gap and magnetic moments under pressure", "method": {"name": "r²SCAN+rVV10, from cells of slightly less and more volume with the shape and atoms relaxed, at 0 K", "program": "dft", "known_error": "In our tests of r²SCAN on nine mostly stiff crystals without moments, the gap's dE/d ln V was on average 1.0 eV from the measured one and its dE/dP 7 meV per GPa, though a soft crystal's error per GPa can be many times that, and those tests say nothing of a magnet's slopes."}, "notes": ["The remaining notes are on the crystal's structure and ground state.", "r²SCAN puts Eu's filled 4f levels too high, which narrows the gap of a compound of divalent Eu or closes it, and its volume can be 5% too small. It also binds trivalent Eu too weakly, by about 0.6 eV for each Eu atom beyond its usual error, in our test against measurement.", "Beside the open 4f shell of trivalent Ce, Eu or Yb, the gap in r²SCAN+rVV10 usually opens at the 4f levels, and was 4 to 8 times too narrow in our tests on five oxides.", "r²SCAN+rVV10 can choose the wrong magnetic order, or give one to a crystal that really has none."], "caution": "Some of these results are doubtful; see the notes after them.", "structure": {"cell": {"a": 6.883, "b": 8.057, "c": 10.181, "alpha": 77.93, "beta": 73.65, "gamma": 92.36}, "sites": [["N", "2i", 0.1096, 0.2322, 0.0442], ["H", "2i", 0.015, 0.4275, 0.9156], ["H", "2i", 0.2087, 0.0327, 0.1624], ["H", "2i", 0.2424, 0.6878, 0.4368], ["H", "2i", 0.2994, 0.6876, 0.7095], ["H", "2i", 0.3241, 0.0484, 0.7198], ["H", "2i", 0.3521, 0.902, 0.9557], ["H", "2i", 0.4136, 0.6447, 0.5668], ["H", "2i", 0.4269, 0.6947, 0.3053], ["Eu", "2i", 0.2293, 0.3599, 0.3179], ["C", "2i", 0.0899, 0.312, 0.9187], ["C", "2i", 0.0961, 0.9577, 0.4704], ["C", "2i", 0.1393, 0.337, 0.6633], ["C", "2i", 0.1651, 0.2468, 0.8011], ["C", "2i", 0.2006, 0.086, 0.0576], ["C", "2i", 0.2629, 0.0988, 0.8121], ["C", "2i", 0.279, 0.0184, 0.9426], ["C", "2i", 0.4657, 0.5902, 0.0015], ["O", "2i", 0.0406, 0.298, 0.1543], ["O", "2i", 0.0352, 0.4611, 0.6607], ["O", "2i", 0.0965, 0.8045, 0.5312], ["O", "2i", 0.2259, 0.2789, 0.5591], ["O", "2i", 0.234, 0.0446, 0.3682], ["O", "2i", 0.3612, 0.6122, 0.1179], ["O", "2i", 0.347, 0.6191, 0.3925], ["O", "2i", 0.4243, 0.6498, 0.6591], ["O", "2i", 0.4782, 0.3004, 0.1128]], "relaxed_in": "r²SCAN+rVV10", "starting_structure": "a measured one from the Crystallography Open Database"}, "values": {"gap_slope_with_pressure_meV_per_GPa": 37.5, "gap_slope_with_log_volume_eV": -0.9, "least_direct_gap_slope_with_log_volume_eV": -1.09, "log_moment_slope_with_log_volume": 0.12, "hydrostatic_bulk_modulus_GPa": 24.1}, "ground_state": {"method": "r²SCAN+rVV10", "program": "dft", "energy_above_hull_meV_per_atom": 198, "band_gap_eV": 0.43, "magnetic_order": "ferromagnetic", "kind_of_order_is_decided_in_this_method": false}, "notes_on_the_results": {"notes": ["With 2% less and more volume (steps of 0.02 in ln V), and the shape and atoms relaxed, in the same magnetic order, the pressure changes by +0.52 and −0.45 GPa, which is a bulk modulus of 24.1 GPa. Each 1% of volume changes a by 0.64%, b by 0.31% and c by 0.09%, and the angles too.", "The r²SCAN+rVV10 gap changes by +17 meV when squeezed and by −19 meV when stretched, so dE/d ln V is −0.90 eV and dE/dP is 37.5 meV per GPa.", "The least direct gap changes by +22 meV when squeezed and by −22 meV when stretched, so its dE/d ln V is −1.09 eV and its dE/dP is 45.4 meV per GPa.", "The integral of the spin density's size, which is 0.23 μB per atom, changes by −0.23% when squeezed and by +0.24% when stretched, so d ln m/d ln V is 0.12. The net moment doesn't change.", "A slope of under 1 eV in the volume is within the method's error, so even its sign is unsure.", "The remaining notes are on the crystal's structure and ground state.", "The crystal's relaxation moved far from the starting structure.", "Its Eu has a moment of about 6 μB, which marks it as trivalent, or nearly so. The real trivalent ion has no moment in its ground state, since its orbital moment, which is left out here, cancels its spin. r²SCAN+rVV10 also puts its one empty majority-spin 4f level at or just above the Fermi level, which closes any real gap or makes it far too narrow.", "The magnetic order is undecided, since the lowest states are too close to rank with confidence.", "The gap depends on the order: in r²SCAN+rVV10 and on the same k-points, another state, with opposed spins and no net moment, has a gap that is 0.07 eV wider."]}, "run_times": {"this_property": ["r²SCAN+rVV10 relaxation in a fixed cell, 11 runs (54 atoms, 84 k-points, spin-polarised): from 2.0 min (4 steps) to 4.7 min (9 steps) on 16 vCPUs (AMD EPYC), summing to 35 min.", "r²SCAN+rVV10 single point with band energies, 3 runs (54 atoms, 84 k-points, spin-polarised): from 74 s (bands at 82 k-points) to 81 s (bands at 81 k-points) on 16 vCPUs (AMD EPYC), summing to 3.8 min.", "Together these used 10 vCPU-hours."]}}